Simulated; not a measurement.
{"formula": "K2LaP2S7", "space_group": "P2_1/c", "property": "relaxed structure and formation energy", "method": {"name": "r²SCAN+rVV10", "program": "dft"}, "notes": ["A learned potential took the relaxation's first steps, and DFT finished it. No distortion of lower symmetry was looked for, except any that an order of spins or orbitals brings, so the crystal may be unstable against one.", "The hull is built from a list of measured and predicted phases of these elements, in the same method. Most of those were relaxed by a learned potential and then loosely by DFT, which in a few left the potential's cell as it was.", "A label such as K1 counts that element's sites, in the structure's order.", "The gap in r²SCAN+rVV10 is typically 20 to 30% too narrow, by our tests."], "values": {"formation_energy_eV_per_atom": -1.255, "energy_above_hull_meV_per_atom": 0, "cohesive_energy_eV_per_atom": 4.15, "band_gap_eV": 2.63, "gap_is_direct": true, "least_direct_gap_eV": 2.63, "density_g_per_cm3": 2.74, "volume_Å3_per_atom": 25.46, "magnetic_order": "none", "dimensions_of_bonding": 3, "is_polar": false, "nearest_neighbours_Å": {"P–S": 2.0, "La–S": 2.91, "K–S": 3.2}, "neighbours": {"K1": "9 S at 3.20 to 3.86 Å [1 more S at 4.48 Å]", "K2": "10 S at 3.23 to 3.86 Å [1 more S at 4.53 Å]", "La": "8 S at 2.91 to 3.14 Å", "P1": "3 S (1 at 2.00 and 2 at 2.03 Å) and 1 P at 2.21 Å", "P2": "4 S (2 at 2.03, 1 at 2.04 and 1 at 2.06 Å)", "S1, S2, S6 and S7": "1 P at 2.03 Å, 1 La at 2.96 to 3.03 Å and 3 K at 3.20 to 3.86 Å", "S3": "1 P at 2.04 Å, 1 La at 2.91 Å and 3 K (1 at 3.21, 1 at 3.36 and 1 at 3.86 Å)", "S4": "1 P at 2.00 Å, 1 La at 3.14 Å and 2 K at 3.26 and 3.57 Å", "S5": "1 P at 2.06 Å, 2 La at 3.05 and 3.11 Å and 1 K at 3.40 Å"}, "shortest_distances_of_other_pairs_Å": {"La–P": 3.5, "K–P": 3.51}, "lowest_mixture_of_other_formulas": [{"formula": "K3LaP2S8", "space_group": "P2_1/c", "share_of_atoms": 0.583, "formation_energy_eV_per_atom": -1.285, "structure_is_from": "the Materials Project"}, {"formula": "KLaP2S6", "space_group": "P2_1/c", "share_of_atoms": 0.417, "formation_energy_eV_per_atom": -1.21, "structure_is_from": "the Materials Project"}], "energy_above_that_mixture_meV_per_atom": -1}, "measured": ["Measured at 169 K: a = 9.066 Å, b = 6.793 Å, c = 20.948 Å and β = 107.87° (Evenson and Dorhout, Inorganic Chemistry, 2001; COD 4319722). The relaxed volume is 0.5% smaller. In the measured cell, the relaxed fractional coordinates put every atom within 0.05 Å of its measured place.", "Measured: volume 25.58 Å³/atom (169 K, diffraction)."], "structure": {"cell": {"a": 8.993, "b": 6.819, "c": 20.875, "beta": 107.3}, "sites": [["K", "4e", 0.1576, 0.0326, 0.3093], ["K", "4e", 0.252, 0.5098, 0.4918], ["La", "4e", 0.3385, 0.0235, 0.6507], ["P", "4e", 0.0429, 0.0103, 0.4557], ["P", "4e", 0.4253, 0.5176, 0.3324], ["S", "4e", 0.0359, 0.2352, 0.5992], ["S", "4e", 0.0634, 0.749, 0.0963], ["S", "4e", 0.2103, 0.0066, 0.7634], ["S", "4e", 0.2745, 0.0319, 0.4945], ["S", "4e", 0.4118, 0.0667, 0.2177], ["S", "4e", 0.4295, 0.75, 0.3935], ["S", "4e", 0.472, 0.2233, 0.8922]], "relaxed_in": "r²SCAN+rVV10", "before_relaxation": {"source": "a measured one from the Crystallography Open Database", "space_group": "P2_1/c", "cell": {"a": 9.066, "b": 6.793, "c": 20.948, "beta": 107.87}, "sites": [["K", "4e", 0.1574, 0.0262, 0.3082], ["K", "4e", 0.2512, 0.511, 0.4906], ["La", "4e", 0.3396, 0.023, 0.6505], ["P", "4e", 0.0405, 0.0101, 0.4558], ["P", "4e", 0.4265, 0.5158, 0.3322], ["S", "4e", 0.0399, 0.2363, 0.599], ["S", "4e", 0.0658, 0.7489, 0.0963], ["S", "4e", 0.2131, 0.0068, 0.763], ["S", "4e", 0.2716, 0.0305, 0.494], ["S", "4e", 0.4126, 0.065, 0.2172], ["S", "4e", 0.4319, 0.7485, 0.3933], ["S", "4e", 0.472, 0.2246, 0.8918]]}}, "notes_on_the_results": {"notes": ["Its formula gives only the ratio of its atoms. Judged by their distances, some form P2S6 groups.", "Through its 8 S, La shares edges with 3 P, and corners with 2 La and 2 P. Through its 3 S, P1 shares an edge with 1 La, and a corner with 1 La. Through its 4 S, P2 shares edges with 2 La, and a corner with 1 La. That count leaves out K.", "The formation energy is relative to bcc K, double hcp La, black P (measured enthalpies usually start from red P or else from white P, which lies higher) and orthorhombic S₈.", "Learned potentials relaxed some other structures of this formula and put them higher, and DFT didn't calculate them, so one may still be lower. The nearest is in space group C2, and is estimated to lie about 20 meV per atom higher.", "The relaxed crystal is itself among the listed phases, one from the Materials Project, and the Materials Project or the COD lists a sample in its space group.", "No moments survive from a start with parallel spins.", "The band gap is direct, at a point near k = (0.47, 0, −0.23). Here k is in the reciprocal axes of the conventional cell."], "on_the_method": {"known_error": "On compounds with a large volume per atom in our tests, it missed measured formation enthalpies by 0.06 eV per atom and volumes by 1.7% on average. Its competing phases and elements may have used any of our builds. Put on one zero, their energies agreed within 0.13 meV per atom in nine of ten, but about one magnetic run in fifty ended in another state."}}, "run_times": {"relaxation_and_ground_state": ["The learned potential PET-MAD, first guess at the structure, which DFT may not use (48 atoms): 17 s on 4 vCPUs (AMD EPYC).", "r²SCAN+rVV10 single point, 2 runs (48 atoms): 17 s (8 k-points, spin-polarised) and 20 s (40 k-points) on 16 vCPUs (AMD EPYC).", "r²SCAN+rVV10 relaxation (48 atoms, 8 k-points, 6 steps): 23 s on 16 vCPUs (AMD EPYC).", "r²SCAN+rVV10 single point with band energies, 3 runs (48 atoms, 8 k-points): from 33 s (bands at 31 k-points) to 57 s (bands at 80 k-points) on 16 vCPUs (AMD EPYC), summing to 2.2 min.", "Together these used 52 vCPU-minutes."]}}